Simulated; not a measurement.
{"formula": "LaI2F", "space_group": "P6_3/mmc", "property": "refractive index and optical absorption", "method": {"name": "r²SCAN with spin–orbit coupling, by independent particles, with the shift that would give HSE06's gap without the coupling, and without excitons, local fields or phonons", "program": "dft", "known_error": "In our tests it missed 15 measured gaps of compounds of Tl, Pb or Bi by 0.4 eV on average, mostly too low, and eight refractive indices were 4% too high."}, "notes": ["Each transition is smeared by 0.1 eV, which limits how well an onset is placed.", "Local fields would lower the index and the absorption most for light polarised perpendicular to its layers. In our tests on four layered semiconductors, that index less the one within the layers was 0.2 to 0.6 too high, so a large birefringence may be half the real one, and a small one many times too small or of the wrong sign. r²SCAN misplaces the f levels of La, so the transitions from or to them are unreliable.", "The onsets share the error of HSE06's gap. In our tests on 150 semiconductors to which it gave 1 to 4 eV, HSE06 missed the measured gap by 0.3 eV on average, and was up to about 1 eV too narrow in ionic ones.", "The remaining notes are on the crystal's structure and ground state.", "The gap of a halide in r²SCAN+rVV10 is typically 25 to 35% too narrow, by our tests.", "With spin–orbit coupling a gap in r²SCAN+rVV10 is usually too narrow, so it needn't be nearer the real one than the gap without."], "structure": {"cell": {"a": 4.28, "c": 15.706}, "sites": [["La", "2b", 0, 0, 0.25], ["I", "4f", "1/3", "2/3", 0.6083], ["F", "2c", "1/3", "2/3", 0.25]], "relaxed_in": "r²SCAN+rVV10", "starting_structure": "a calculated one, made by putting other elements into a structure from the Materials Project or the Crystallography Open Database and relaxing it with the learned potential PET-OMat"}, "values": {"refractive_index_at_long_wavelengths": 2.08, "electronic_permittivity": 4.34, "refractive_index_at_589_nm": 2.16, "refractive_index_at_589_nm_by_polarisation": {"across c": 2.14, "along c": 2.21}, "birefringence_at_long_wavelengths": 0.06, "birefringence_at_589_nm": 0.068, "abbe_number": 18, "onset_of_direct_absorption_at_1_per_μm_eV": 3.43, "onset_above_band_gap_eV": 0.06, "onset_of_direct_absorption_at_10_per_μm_eV": 4.07, "direct_absorption_at_589_nm_per_μm": 0, "efficiency_of_an_ideal_solar_cell_0.5_μm_thick_by_direct_absorption_percent": 1.6}, "ground_state": {"method": "r²SCAN+rVV10", "program": "dft", "energy_above_hull_meV_per_atom": 0, "magnetic_order": "none"}, "notes_on_the_results": {"notes": ["Every transition is moved up by 0.69 eV, which without the coupling would make the least direct gap 3.70 eV, as in HSE06. The coupling narrows r²SCAN's least direct gap by 0.32 eV, to 2.68 eV, which the shift makes 3.37 eV. It narrows r²SCAN's band gap by 0.32 eV, and the same change turns the 3.70 eV in HSE06 into 3.37 eV.", "The polarisations' onsets lie close together: their spread, from where one reaches 1 per μm to where all do, is 0.01 eV.", "Up to 10 eV, the mean ε₂, smoothed by 0.1 eV, has a peak of 7.3 at 6.5 eV.", "Without the coupling, by the same functional and shift, absorption would reach 1 per μm at 3.73 eV, which is 0.03 eV above its band gap of 3.70 eV; the index at 589 nm would be 2.16; the Abbe number would be 19.2; a film's efficiency would be 0.5%."]}, "run_times": {"this_property": ["r²SCAN single point, 2 runs (8 atoms): 6 s (54 k-points) and 10 s (243 k-points) on 4 vCPUs (Intel Xeon).", "r²SCAN single point with band energies, 2 runs (8 atoms, 54 k-points): 9 s (bands at 3 k-points) and 17 s (bands at 46 k-points) on 4 vCPUs (Intel Xeon).", "HSE06 single point with band energies (8 atoms, 54 k-points, bands at 2 k-points): 21 s on 16 vCPUs (AMD EPYC).", "r²SCAN+SOC single point with band energies (8 atoms, 54 k-points, with a search for the band edges over many further k-points): 8 s on 16 vCPUs (AMD EPYC).", "r²SCAN+SOC single point with independent-particle optics (8 atoms, 98 k-points, 12,250-point k-mesh for the optics, 240 bands): 11 min on 16 vCPUs (Intel Xeon).", "r²SCAN single point with independent-particle optics (8 atoms, 98 k-points, 12,250-point k-mesh for the optics, 120 bands): 75 s on 16 vCPUs (Intel Xeon).", "r²SCAN single point with independent-particle optics (8 atoms, 98 k-points, 120 bands, k·p interpolation between the k-points): 82 s on 4 vCPUs (Intel Xeon).", "Together these used 3.5 vCPU-hours."]}}